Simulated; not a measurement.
{"formula": "AgInSe2", "space_group": "I-42d", "property": "Bader charges", "method": {"name": "r²SCAN+rVV10, with Bader's analysis of the density", "program": "our DFT code", "known_error": "In our tests on over 100 crystals, our DFT code's and VASP's mean charges of an element differed by 0.01 e in the median, and by about 0.3 e at most, in perchlorates, where our DFT code's match a calculation with all the electrons."}, "notes": ["A Bader charge is not an oxidation state: in a salt it's usually smaller, and in an alloy it also counts how the atoms share the space.", "Our own script averages the atoms' charges, and gives any maximum of the density on a bond between two like atoms of a non-metal or metalloid to those atoms.", "The remaining notes are on the crystal's structure and ground state.", "r²SCAN+rVV10 puts Cu's and Ag's filled d levels too high, so such a compound's gap is typically 0.6 to 1.1 eV too narrow, and can close."], "structure": {"cell": {"a": 6.124, "c": 11.774}, "sites": [["Ag", "4a", 0, 0, 0], ["In", "4b", 0, 0, 0.5], ["Se", "8d", 0.2556, 0.25, 0.125]], "relaxed_in": "r²SCAN+rVV10", "starting_structure": "a measured one from the Crystallography Open Database"}, "values": {"mean_charges_e": {"Ag": 0.33, "In": 1.14, "Se": -0.73}, "mean_basin_volumes_Å3": {"Ag": 23.9, "In": 21.2, "Se": 32.7}}, "ground_state": {"method": "r²SCAN+rVV10", "program": "our DFT code", "energy_above_hull_meV_per_atom": 0, "magnetic_order": "none"}, "run_times": {"this_property": ["Our DFT code, r²SCAN+rVV10 single point with Bader charges (8 atoms, 200 k-points): 44 s on 4 vCPUs (Intel Xeon)."]}}